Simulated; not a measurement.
{"formula": "La8Cu2Zn", "space_group": "C2/m", "property": "orbital make-up of the electronic states", "method": {"name": "r²SCAN, with Löwdin's projections of the states", "program": "our DFT code", "known_error": "In our tests on 61 crystals, our DFT code and VASP agreed within 0.05 eV on a centre and 1 point on a share nine times in ten, but another choice of orbitals often changes a share by 10 to 60% of itself, and typically moves a centre by 0.1 eV, or by 0.3 for an early metal's d and 0.7 for a metal's p."}, "notes": ["Our DFT code projects the states on free atoms' orbitals, made orthogonal by Löwdin's method, and our own script averages over energy, so counts and shares are approximate.", "A shell's centre is the mean energy of the middle 80% of its filled states, over all its element's atoms, and its marks are the means around their 10% and 90% points. Its count includes its share of the bonds, so a formally empty shell has one too.", "In our tests against measurement (in arXiv:1505.05245 and arXiv:2007.11150), r²SCAN put the d states of Zn and Cd 1.6 to 3.2 eV too high.", "Energies are from the Fermi level, and states are counted down to −12 eV, or −17 for La 5d and Zn 3d. A shell may have gaps between its marks, so its centre is a mean and needn't be a level. Weight in a distant band can pull a mark far out, and the centre too.", "Densities of states are of both spins, and are converged to about 5%, except beside narrow peaks and in dips. Those at the Fermi level are averaged over about 0.1 eV, so beside a steep edge they take in its tail.", "The rest of the states lies in shells that aren't named, such as most elements' outer s, or in no orbital, as between the atoms. Most metals' empty p shells aren't projected on, so their neighbours' counts and shares take in part of that weight.", "The d shell of La is wide enough to take in part of the neighbours' states, so its weight in the filled states and at the Fermi level can be too high.", "The f shell of La is empty in the free atom, so its count is mixed in from other states, and its weight in the filled states and at the Fermi level depends much on the projection."], "structure": {"cell": {"a": 18.738, "b": 5.25, "c": 7.152, "beta": 109.32}, "sites": [["La", "4i", 0.0877, 0, 0.4713], ["La", "4i", 0.1753, 0, 1.0015], ["La", "4i", 0.3061, 0, 0.6586], ["La", "4i", 0.4727, 0, 0.2203], ["Cu", "4i", 0.3256, 0, 0.2711], ["Zn", "2a", 0, 0, 0]], "relaxed_in": "r²SCAN", "starting_structure": "a calculated one from the Alexandria database"}, "values": {"filled_shells": {"La 5d": {"electrons_per_atom": 2.4, "centre_eV": -1.2, "lower_mark_eV": -3.3, "upper_mark_eV": -0.3}, "La 4f": {"electrons_per_atom": 0.1, "centre_eV": -0.9, "lower_mark_eV": -3.1, "upper_mark_eV": -0.1}, "Cu 3d": {"electrons_per_atom": 9.6, "centre_eV": -3.23, "lower_mark_eV": -3.4, "upper_mark_eV": -3.1}, "Zn 3d": {"electrons_per_atom": 9.9, "centre_eV": -7.16, "lower_mark_eV": -7.2, "upper_mark_eV": -7.1}}, "states_at_the_fermi_level_per_eV_per_atom": 0.95, "mean_states_per_eV_per_atom_in_ranges_from_the_fermi_level": {"−1.5 to 0 eV": 1.05, "−0.3 to 0 eV": 0.92, "0 to 0.3 eV": 0.96, "0 to 1.5 eV": 1.45}, "shares_at_the_fermi_level_percent": {"La 5d": 73, "La 4f": 9, "Cu 3d": 2, "the rest": 16}, "states_at_the_fermi_level_per_eV_per_atom_of_its_element": {"La 5d": 0.95, "La 4f": 0.11, "Cu 3d": 0.099, "Zn 3d": 0.018}}, "ground_state": {"method": "r²SCAN", "program": "our DFT code", "energy_above_hull_meV_per_atom": 10, "magnetic_order": "none"}, "notes_on_the_results": {"notes": ["Within 1.5 eV of the Fermi level the density of states, per eV and atom and averaged over about 0.1 eV, is highest (2.25) at the upper end of that range. Within 1.5 eV of the Fermi level it is lowest (0.83) at the lower end of that range."]}, "run_times": {"this_property": ["Our DFT code, r²SCAN single point with density of states (11 atoms, 294 k-points, 1,690-point k-mesh for the density of states): 1.7 min on 16 vCPUs (AMD EPYC)."]}}